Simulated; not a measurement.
{"formula": "NiIr", "space_group": "C2/m", "property": "orbital make-up of the electronic states", "method": {"name": "r²SCAN, with Löwdin's projections of the states", "program": "our DFT code", "known_error": "In our tests on 61 crystals, our DFT code and VASP agreed within 0.05 eV on a centre and 1 point on a share nine times in ten, but another choice of orbitals often changes a share by 10 to 60% of itself, and typically moves a centre by 0.1 eV, or by 0.3 for an early metal's d and 0.7 for a metal's p."}, "notes": ["Our DFT code projects the states on free atoms' orbitals, made orthogonal by Löwdin's method, and our own script averages over energy, so counts and shares are approximate.", "A shell's centre is the mean energy of the middle 80% of its filled states, over all its element's atoms, and its marks are the means around their 10% and 90% points. Its count includes its share of the bonds, so a formally empty shell has one too.", "Energies are from the Fermi level, and states are counted down to −12 eV. A shell may have gaps between its marks, so its centre is a mean and needn't be a level. Weight in a distant band can pull a mark far out, and the centre too.", "Densities of states are of both spins, and are converged to about 5%, except beside narrow peaks and in dips. Those at the Fermi level are averaged over about 0.1 eV, so beside a steep edge they take in its tail.", "The rest of the states lies in shells that aren't named, such as most elements' outer s, or in no orbital, as between the atoms. Most metals' empty p shells aren't projected on, so their neighbours' counts and shares take in part of that weight.", "These states are calculated without spin–orbit coupling, which would split Ir 5d."], "values": {"filled_shells": {"Ni 3d": {"electrons_per_atom": 8.8, "centre_eV": -1.99, "lower_mark_eV": -4.3, "upper_mark_eV": -0.6}, "Ir 5d": {"electrons_per_atom": 7.9, "centre_eV": -4.0, "lower_mark_eV": -6.6, "upper_mark_eV": -0.9}}, "states_at_the_fermi_level_per_eV_per_atom": 1.09, "mean_states_per_eV_per_atom_in_ranges_from_the_fermi_level": {"−1.5 to 0 eV": 1.58, "−0.3 to 0 eV": 1.06, "0 to 0.3 eV": 1.11, "0 to 1.5 eV": 0.84}, "shares_at_the_fermi_level_percent": {"Ni 3d": 51, "Ir 5d": 44, "the rest": 5}, "states_at_the_fermi_level_per_eV_per_atom_of_its_element": {"Ni 3d": 1.11, "Ir 5d": 0.97}}, "structure": {"cell": {"a": 8.653, "b": 2.677, "c": 4.375, "beta": 100.74}, "sites": [["Ni", "4i", 0.1258, 0, 0.3843], ["Ir", "4i", 0.3752, 0, 0.1208]], "relaxed_in": "r²SCAN", "starting_structure": "a calculated one from the Alexandria database"}, "ground_state": {"method": "r²SCAN", "program": "our DFT code", "energy_above_hull_meV_per_atom": 27, "magnetic_order": "none"}, "notes_on_the_results": {"notes": ["Within 1.5 eV of the Fermi level the density of states, per eV and atom and averaged over about 0.1 eV, is highest (2.08) at −1.40 eV. Within 1.5 eV of the Fermi level it is lowest (0.31) at the upper end of that range.", "The remaining notes are on the crystal's structure and ground state.", "The crystal lies 27 meV per atom above another structure of this formula, one from Alexandria in space group I4_1/amd."]}, "run_times": {"this_property": ["Our DFT code, r²SCAN single point with density of states (4 atoms, 1,568 k-points, 10,140-point k-mesh for the density of states): 29 s on 16 vCPUs (AMD EPYC)."]}}